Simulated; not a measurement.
{"formula": "LaAg(SeO4)2", "space_group": "P-3m1", "property": "orbital make-up of the electronic states", "method": {"name": "r²SCAN, with Löwdin's projections of the states", "program": "our DFT code", "known_error": "In our tests on 61 crystals, our DFT code and VASP agreed within 0.05 eV on a centre and 1 point on a share nine times in ten, but another choice of orbitals often changes a share by 10 to 60% of itself, and typically moves a centre by 0.1 eV, or by 0.3 for an early metal's d and 0.7 for a metal's p."}, "notes": ["Our DFT code projects the states on free atoms' orbitals, made orthogonal by Löwdin's method, and our own script averages over energy, so counts and shares are approximate.", "A shell's centre is the mean energy of the middle 80% of its filled states, over all its element's atoms, and its marks are the means around their 10% and 90% points. Its count includes its share of the bonds, so a formally empty shell has one too.", "What a shell has below the lowest energy that is counted, as in the 2s bands of N, O and F, is left out, so its count can be short.", "Energies are from the valence-band top, and states are counted down to −12 eV. A shell may have gaps between its marks, so its centre is a mean and needn't be a level. Weight in a distant band can pull a mark far out, and the centre too.", "The shares of the highest filled and the lowest empty state are means over any states that are degenerate with them. Those within 0.3 eV can differ, since a flatter band nearby can outweigh that state.", "The d shell of La is wide enough to take in part of the neighbours' states, so its weight in the filled states can be too high.", "The f shell of La is empty in the free atom, so its count is mixed in from other states, and its weight in the filled states depends much on the projection.", "These states are calculated without spin–orbit coupling, which would split Se 4p.", "The remaining notes are on the crystal's structure and ground state.", "r²SCAN puts Cu's and Ag's filled d levels too high, so such a compound's gap is typically 0.8 to 1.5 eV too narrow, and can close."], "caution": "Some of these results are doubtful; see the notes after them.", "values": {"filled_shells": {"Ag 4d": {"electrons_per_atom": 9.9, "centre_eV": -0.84, "lower_mark_eV": -2.3, "upper_mark_eV": -0.1}, "La 5d": {"electrons_per_atom": 1.1, "centre_eV": -4.1, "lower_mark_eV": -8.4, "upper_mark_eV": -1.6}, "La 4f": {"electrons_per_atom": 0.2, "centre_eV": -2.92, "lower_mark_eV": -6.4, "upper_mark_eV": -1.0}, "Se 4p": {"electrons_per_atom": 1.4, "centre_eV": -5.84, "lower_mark_eV": -6.5, "upper_mark_eV": -4.0}, "O 2p": {"electrons_per_atom": 4.8, "centre_eV": -2.74, "lower_mark_eV": -6.2, "upper_mark_eV": -0.9}}, "shares_within_0.3_eV_of_the_valence_band_top_percent": {"Ag 4d": 66, "O 2p": 31, "the rest": 1}, "shares_within_0.3_eV_of_the_conduction_band_bottom_percent": {"O 2p": 16, "La 5d": 3, "La 4f": 1, "Se 4p": 1, "the rest": 78}, "shares_of_the_highest_filled_state_percent": {"Ag 4d": 61, "O 2p": 37, "the rest": 1}, "shares_of_the_lowest_empty_state_percent": {"O 2p": 13, "La 5d": 3, "Se 4p": 1, "the rest": 82}}, "structure": {"cell": {"a": 5.761, "c": 6.978}, "sites": [["Ag", "1a", 0, 0, 0], ["La", "1b", 0, 0, 0.5], ["Se", "2d", "1/3", "2/3", 0.1852], ["O", "2d", "1/3", "2/3", 0.9552], ["O", "6i", 0.1791, 0.8209, 0.2741]], "relaxed_in": "r²SCAN", "starting_structure": "a calculated one from the Alexandria database"}, "ground_state": {"method": "r²SCAN", "program": "our DFT code", "energy_above_hull_meV_per_atom": 71, "magnetic_order": "none"}, "notes_on_the_results": {"notes": ["The rest of the states lies in shells that aren't named, such as most elements' outer s, or in no orbital, as between the atoms. At the conduction-band bottom it is so large that the named shells are a poor description. Most metals' empty p shells aren't projected on, so their neighbours' counts and shares take in part of that weight.", "The remaining notes are on the crystal's structure and ground state.", "The crystal lies 71 meV per atom above another structure of this formula, one built by analogy with a form of NaPrSe₂O₈, in space group P-1."]}, "run_times": {"this_property": ["Our DFT code, r²SCAN single point with density of states (12 atoms, 100 k-points, 968-point k-mesh for the density of states): 12 s on 16 vCPUs (AMD EPYC)."]}}